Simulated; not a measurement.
{"formula": "LaEu2Rh", "space_group": "Cmcm", "property": "electric field gradients and quadrupole couplings", "method": {"name": "r²SCAN", "program": "dft", "known_error": "In our tests on 74 crystals, none a known magnet or with a U, 83 quadrupole couplings lay typically 10% from the measured ones, but small ones can be far off, and in four salts with nearly degenerate d orbitals Fe's Mössbauer splittings were mostly 1.6 to 3 times too large."}, "notes": ["The gradients are for atoms at rest. Vzz is the tensor's principal value of largest size. A coupling is the size of eQVzz/h, for the isotope's tabulated quadrupole moment Q (Stone, IAEA, INDC(NDS)-0833, 2021).", "Spin–orbit coupling is left out, which can move the gradients at and beside Eu. In our tests it moved some heavy elements' by next to nothing, and Bi's in Bi₂Se₃ by over half.", "We haven't compared a gradient at Eu with measurement, so the known error doesn't cover it.", "The gradients are those of the magnetic state, whose order, uneven filling of the orbitals or slight distortion can give a site a gradient or an asymmetry that the structure's symmetry forbids. Where it makes a site's atoms differ, the largest is given. An NQR line leaves out the hyperfine field of that order, which would split it.", "The remaining notes are on the crystal's structure and ground state.", "r²SCAN puts Eu's filled 4f levels too high, which narrows the gap of a compound of divalent Eu or closes it, and its volume can be 5% too small.", "r²SCAN can choose the wrong magnetic order in a metal."], "caution": "Some of these results are doubtful; see the notes after them.", "values": {"sites": {"La": {"Vzz_1e21_V_per_m2": -2.73, "asymmetry": 0.28, "Vzz_axis": "along c", "isotope": "139La", "quadrupole_coupling_size_MHz": 13.6, "highest_NQR_line_MHz": 2.89}, "Eu": {"Vzz_1e21_V_per_m2": 6.0, "asymmetry": 0.24, "isotope": "151Eu", "quadrupole_coupling_size_MHz": 131, "highest_NQR_line_MHz": 38.9}, "Rh": {"Vzz_1e21_V_per_m2": -13.0, "asymmetry": 0.37}}}, "structure": {"cell": {"a": 3.995, "b": 13.148, "c": 9.926}, "sites": [["La", "4c", 0, 0.0859, 0.25], ["Eu", "8f", 0, 0.3513, 0.0733], ["Rh", "4c", 0, 0.7225, 0.25]], "relaxed_in": "r²SCAN", "starting_structure": "a guess, made by putting other elements into another crystal's structure, and relaxing or resizing it with learned potentials"}, "ground_state": {"method": "r²SCAN", "program": "dft", "energy_above_hull_meV_per_atom": 0, "magnetic_order": "antiferromagnetic"}, "notes_on_the_results": {"notes": ["At Eu and Rh, a coarser mesh of k-points may change the gradient by up to a quarter, or by 0.04 × 10²¹ V/m² where it is small."]}, "run_times": {"this_property": ["r²SCAN single point with electric field gradients, 2 runs (16 atoms, spin-polarised): 53 s (360 k-points) and 76 s (168 k-points) on 16 vCPUs."]}}